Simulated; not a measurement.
{"formula": "C14H14BrNO4", "space_group": "P2_1", "property": "band gap", "method": {"name": "HSE06, without phonons or spin–orbit coupling, but for the values that name the coupling", "program": "dft", "known_error": ""}, "notes": ["HSE06's band edges were sought on its k-mesh, at points where the ground state's bands lie at or near their edges, and where its own levels pointed to a narrower gap. So a place that symmetry doesn't fix is usually taken from those bands, and is only rough.", "Coordinates of k are in the reciprocal axes of the conventional cell."], "values": {"band_gap_eV": 3.46, "gap_type": "indirect, but nearly direct", "valence_top_at": "near k = (0, 0.29, 0.42)", "conduction_bottom_at": "Γ", "least_direct_gap_eV": 3.47, "least_direct_gap_at": "Γ", "band_gap_with_spin_orbit_eV": 3.45}, "structure": {"cell": {"a": 10.104, "b": 5.307, "c": 12.851, "beta": 101.88}, "sites": [["C", "2a", 0.026, 0, 0.3711], ["C", "2a", 0.0308, 0.666, 0.2374], ["C", "2a", 0.1036, 0.773, 0.3447], ["C", "2a", 0.1167, 0.1077, 0.7655], ["C", "2a", 0.1218, 0.4567, 0.6339], ["C", "2a", 0.1535, 0.9605, 0.1542], ["C", "2a", 0.1598, 0.1037, 0.0642], ["C", "2a", 0.1921, 0.3414, 0.7406], ["C", "2a", 0.2518, 0.828, 0.3437], ["C", "2a", 0.265, 0.942, 0.2386], ["C", "2a", 0.2788, 0.2237, 0.0557], ["C", "2a", 0.3382, 0.5936, 0.3713], ["C", "2a", 0.3857, 0.0585, 0.2281], ["C", "2a", 0.3915, 0.1958, 0.1377], ["H", "2a", 0.0851, 0.4986, 0.2182], ["H", "2a", 0.0698, 0.1224, 0.0021], ["H", "2a", 0.0953, 0.6291, 0.4042], ["H", "2a", 0.1207, 0.9602, 0.707], ["H", "2a", 0.1299, 0.3237, 0.5702], ["H", "2a", 0.1623, 0.0316, 0.8437], ["H", "2a", 0.1692, 0.6331, 0.6181], ["H", "2a", 0.1964, 0.4814, 0.8035], ["H", "2a", 0.2963, 0.2947, 0.7371], ["H", "2a", 0.2841, 0.3378, -0.0132], ["H", "2a", 0.2889, 0.9688, 0.4048], ["H", "2a", 0.2929, 0.4223, 0.333], ["H", "2a", 0.4397, 0.6161, 0.3554], ["H", "2a", 0.4732, 0.0495, 0.2931], ["O", "2a", 0.032, 0.8517, 0.1559], ["O", "2a", 0.0809, 0.2025, 0.3948], ["O", "2a", 0.3654, 0.7161, 0.5506], ["O", "2a", 0.3821, 0.3203, 0.517], ["N", "2a", 0.363, 0.5399, 0.4891], ["Br", "2a", 0.4447, 0.8598, 0.8731]], "relaxed_in": "r²SCAN+rVV10", "starting_structure": "a measured one from the Crystallography Open Database"}, "ground_state": {"method": "r²SCAN+rVV10", "program": "dft", "energy_above_hull_meV_per_atom": 328, "band_gap_eV": 2.41, "magnetic_order": "none"}, "notes_on_the_results": {"notes": ["The gap with spin–orbit coupling is HSE06's, less the 0.01 eV that the coupling takes from the gap in r²SCAN on this structure.", "The remaining notes are on the crystal's structure and ground state.", "Its volume ends 8% smaller than in the measured structure from which it began. The calculation leaves out thermal and zero-point expansion."]}, "run_times": {"this_property": ["HSE06 single point with band energies (68 atoms, 18 k-points, bands at 7 k-points): 78 s on 32 vCPUs (Intel Xeon).", "r²SCAN single point, 2 runs (68 atoms): 16 s (18 k-points) and 22 s (60 k-points) on 16 vCPUs.", "r²SCAN single point with band energies, 2 runs (68 atoms, 18 k-points): 22 s (bands at 27 k-points) and 25 s (bands at 47 k-points) on 16 vCPUs.", "r²SCAN+SOC single point with band energies (68 atoms, 18 k-points, with a search for the band edges over many further k-points): 4.2 min on 16 vCPUs (Intel Xeon).", "Together these used 2.2 vCPU-hours.", "Of these, the runs added for a study of the band edges with spin–orbit coupling (methods run: r²SCAN, r²SCAN+SOC) used 90 vCPU-minutes.", "A calculation may also rest on runs that weren't added for it."]}}